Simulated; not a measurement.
{"what": "Decomposition of cyclo[C(CH3)(SiI3)CHCHCHCH] in the gas", "formula": "SiC6H7I3", "abbreviations": {"MeCp": "methylcyclopentadienyl, C6H7"}, "about": "The first step by which one uncharged molecule falls into two, in the gas, which competes with atomic layer deposition. Routes of several steps, chains of radicals, reactions between molecules and those on surfaces weren't searched, and any of them can be far faster. The molecule is a precursor, a co-reactant or a possible by-product of a cycle that deposits a conductor, and may never have been made. Formulas show which atoms are joined, and no multiple bonds.", "method": {"program": "The DFT code, in Gaussian basis sets, with all electrons and scalar relativity (X2C), but for the values that are marked as in plane waves.", "search": "The learned potential OrbMol-v2 searched each species' shapes, conformers and spins. It also ranked the breaking of every bond outside a ring, and the usual eliminations, in which an atom or group moves through a ring of up to six to another that then leaves. It sought the saddles of up to six with low products. DFT followed the loss of each ligand from a metal, and what the potential found likeliest of the rest. Retro-ene steps, those that break two bonds of a ring, and most within one alkyl group weren't searched.", "structures": "The lowest few forms of each low spin, and the saddles, were relaxed in PBE0-D3(BJ), which also gave the harmonic vibrations. That used x2c-TZVPPall on C and H, and the energies' basis on other atoms.", "energies": "Single points on those structures, each with a search for lower electronic states, in x2c-TZVPPall (quadruple zeta from K on) with added diffuse functions, and with no counterpoise correction. Open shells are unrestricted, and so is a singlet where that lowers it. Each species has the spin that is lowest in ωB97M-V, which is the main method, and a saddle has the molecule's. ωB97M(2) is a double hybrid, which can fail badly for a partly filled d shell.", "CCSD(T)": "On restricted Hartree–Fock orbitals, in x2c-TZVPPall, plus MP2's change on going to x2c-QZVPPall with added diffuse functions. Hf to Hg instead have cc-pwCVTZ-PP and cc-pwCVQZ-PP, with core potentials. The valence is correlated, with any shells just under it. It isn't extrapolated to a complete basis.", "plane_waves": "Four functionals that are used on metals' surfaces are shown for comparison, and enter no rate. They are PAW single points on the same structures and spins, with 10 Å or more between periodic images, and cutoffs centred on 510 or 570 eV. RPBE has no dispersion, and optB88-vdW is close kin to rev-vdW-DF2, so their agreement shows little.", "thermal_terms": "An ideal gas of rigid rotors with unscaled harmonic vibrations, in one conformer. The entropy of modes under about 100 cm⁻¹ is damped by Grimme's formula. All the methods share these terms, and the spin–orbit shift.", "charges_and_bond_orders": "Intrinsic charges come from the DFT code's own form of intrinsic atomic orbitals, and bond orders are Wiberg–Mayer indices in similar orbitals.", "rates": "A channel with a saddle has transition-state theory's rate, with no tunnelling. One without is a rough ceiling, as no path was calculated: the equilibrium constant, times the rate at which its products would rejoin at every collision of hard spheres 5 Å across. That ceiling and kT/h cap every channel. A barrier to rejoining, a change of spin or the need to line up can make the real rate lower by powers of ten. Each is then slowed to 100 Pa of N2 by Lindemann and Hinshelwood's formula, with strong collisions and harmonic states. They're forward rates alone, and an error of 10 kJ/mol changes one 8-fold at 300 °C. The shared entropies' error can be tenfold too, and isn't in the spread."}, "check_against_measurements": "On 36 measured main-group bond enthalpies (nearly all to H, halogens or alkyls, and none of them to Ga or In), ωB97M-V is off by a mean of 10 kJ/mol (3.1%), and passes the marks that were set beforehand. A check on 9 measured activation energies (of β-hydride elimination from alkyls of B, Al and Ga, and of the decay of SiH4, Si2H6 and GeH4) missed its marks, as only 5 gave a saddle in PBE0. With ωB97M-V added for such saddles, 9 of the same cases give one, and ωB97M-V is off by a mean of 10 kJ/mol (6.3%), and most on Si2H6, whose saddle lies under its products. Its changes between like molecules are 83% off, and too few are clear for a verdict. Those had too few cases like this molecule's fastest channel to check it. Against 5 measured rates of silanes' and aluminium alkyls' eliminations at high pressure, the rates were off by a mean factor of 18.1 in ωB97M-V, 19.8 in PBE0-D3(BJ) and 86.0 in r²SCAN-D4. As free-energy barriers, in ωB97M-V, 8 differences between them of over 0.2 eV (0.68 on average) were 29% off, and 100% had the right sign. So ωB97M-V missed our pass mark (tenfold, with differences under 50% off and 85% right in sign). No transition metal's rate was checked, nor the slowing at low pressure.", "searched": {"starts_of_the_molecule": 16, "channels_ranked_by_the_learned_potential": 11, "saddles_sought": 2, "saddles_that_it_found": 1}, "doubts": ["A molecule with a ring or a multiple bond often falls apart fastest by a shift of hydrogen, a retro-ene step or its ring's opening, which the total lacks."], "channels": [{"reaction": "cyclo[C(CH3)(SiI3)CHCHCHCH] → MeCp + SiI3", "how": "a covalent bond breaks", "products_less_the_molecule": {"enthalpy_at_298_K_kJ_per_mol": {"ωB97M-V": 268.4, "PBE0-D3(BJ)": 248.5, "r²SCAN-D4": 225.6, "ωB97M(2)": 279.1, "CCSD(T)": 277.4}, "agreement": "They agree on its sign, and span 54 kJ/mol, or 20% of ωB97M-V's.", "the_same_in_plane_waves": {"rev-vdW-DF2": 231.1, "r²SCAN+rVV10": 229.9, "optB88-vdW": 230.2, "RPBE": 168.2}, "spin–orbit_shift_within_those_kJ_per_mol (self-consistent two-component PBE0's)": -1.9, "PBE0-D3(BJ)_entropy_at_298_K_and_1_bar_J_per_mol_K": 210}, "ceiling_on_the_forward_rate_at_300_°C": {"log10_per_s_in_100_Pa_of_N2": {"ωB97M-V": -3.7, "PBE0-D3(BJ)": -1.9, "r²SCAN-D4": 0.2, "ωB97M(2)": -4.7, "CCSD(T)": -4.5}, "in_ωB97M-V": {"at_high_pressure": {"log10_per_s": -3.7, "Arrhenius_energy_kJ_per_mol": 268, "log10_of_the_prefactor_per_s": 20.8}, "log10_of_the_share_of_10_Pa_of_this_reactant_that_this_step_alone_would_split_at_equilibrium": -4.7}}}, {"reaction": "cyclo[C(CH3)(SiI3)CHCHCHCH] → cyclo[C(CH3)(SiI2)CHCHCHCH] + I", "how": "a covalent bond breaks", "products_less_the_molecule": {"enthalpy_at_298_K_kJ_per_mol": {"ωB97M-V": 285.6, "PBE0-D3(BJ)": 282.5, "r²SCAN-D4": 269.2, "ωB97M(2)": 296.3, "CCSD(T)": 293.2}, "agreement": "They agree on its sign, and span 27 kJ/mol, or 10% of ωB97M-V's.", "the_same_in_plane_waves": {"rev-vdW-DF2": 269.2, "r²SCAN+rVV10": 273.0, "optB88-vdW": 267.6, "RPBE": 230.3}, "spin–orbit_shift_within_those_kJ_per_mol (self-consistent two-component PBE0's)": -31.7, "PBE0-D3(BJ)_entropy_at_298_K_and_1_bar_J_per_mol_K": 147}, "ceiling_on_the_forward_rate_at_300_°C": {"log10_per_s_in_100_Pa_of_N2": {"ωB97M-V": -8.7, "PBE0-D3(BJ)": -8.4, "r²SCAN-D4": -7.2, "ωB97M(2)": -9.6, "CCSD(T)": -9.4}, "in_ωB97M-V": {"at_high_pressure": {"log10_per_s": -8.7, "Arrhenius_energy_kJ_per_mol": 285, "log10_of_the_prefactor_per_s": 17.3}, "log10_of_the_share_of_10_Pa_of_this_reactant_that_this_step_alone_would_split_at_equilibrium": -7.1}}}, {"reaction": "cyclo[C(CH3)(SiI3)CHCHCHCH] → cyclo[C(CH2)CHCHCHCH] + SiHI3", "how": "H moves from C to Si through a ring of 4 atoms, and the bond between that Si and C breaks", "products_less_the_molecule": {"enthalpy_at_298_K_kJ_per_mol": {"ωB97M-V": 142.6, "PBE0-D3(BJ)": 148.4, "r²SCAN-D4": 131.7, "ωB97M(2)": 145.4, "CCSD(T)": 139.5}, "agreement": "They agree on its sign, and span 17 kJ/mol, or 12% of ωB97M-V's.", "the_same_in_plane_waves": {"rev-vdW-DF2": 123.5, "r²SCAN+rVV10": 136.3, "optB88-vdW": 121.6, "RPBE": 70.1}, "spin–orbit_shift_within_those_kJ_per_mol (self-consistent two-component PBE0's)": 0.2, "PBE0-D3(BJ)_entropy_at_298_K_and_1_bar_J_per_mol_K": 177}, "saddle": {"notes": "It's the lowest of 16 tries with the learned potential, refined in PBE0-D3(BJ). It was followed downhill to both sides in PBE0-D3(BJ).", "over_the_molecule": {"enthalpy_at_298_K_kJ_per_mol": {"ωB97M-V": 328.4, "PBE0-D3(BJ)": 307.2, "r²SCAN-D4": 293.3, "ωB97M(2)": 330.3, "CCSD(T)": 323.7}, "agreement": "They agree on its sign, and span 37 kJ/mol, or 11% of ωB97M-V's.", "the_same_in_plane_waves": {"rev-vdW-DF2": 279.8, "r²SCAN+rVV10": 294.8, "optB88-vdW": 280.3, "RPBE": 274.9}, "spin–orbit_shift_within_those_kJ_per_mol (self-consistent two-component PBE0's)": -2.5, "PBE0-D3(BJ)_entropy_at_298_K_and_1_bar_J_per_mol_K": -1}, "in_PBE0-D3(BJ)": {"imaginary_wavenumber_cm⁻¹": 411, "breaking": [{"bond": "C–H", "length_Å": 1.707, "PBE0_order": 0.17}, {"bond": "Si–C", "length_Å": 2.458, "PBE0_order": 0.21}], "forming": [{"bond": "Si–H", "length_Å": 1.529, "PBE0_order": 0.57}], "atoms_Å": "C 0.000 0.000 0.000; H -0.214 1.037 0.231; H 0.264 -0.171 1.678; H -0.805 -0.711 0.146; C 1.047 -0.312 -0.855; Si 1.704 -0.649 1.490; I 3.968 -1.378 0.743; I 0.949 -2.783 2.502; I 2.366 1.406 2.708; C 1.985 0.637 -1.432; H 2.089 1.667 -1.128; C 2.664 -0.016 -2.405; H 3.429 0.408 -3.039; C 2.200 -1.389 -2.473; H 2.570 -2.133 -3.164; C 1.235 -1.580 -1.541; H 0.685 -2.485 -1.332"}}, "forward_rate_at_300_°C": {"log10_per_s_in_100_Pa_of_N2": {"ωB97M-V": -17.0, "PBE0-D3(BJ)": -15.0, "r²SCAN-D4": -13.8, "ωB97M(2)": -17.1, "CCSD(T)": -16.5}, "in_ωB97M-V": {"at_high_pressure": {"log10_per_s": -17.0, "Arrhenius_energy_kJ_per_mol": 332, "log10_of_the_prefactor_per_s": 13.3}, "log10_of_the_share_of_10_Pa_of_this_reactant_that_this_step_alone_would_split_at_equilibrium": -0.1}}}, {"reaction": "cyclo[C(CH3)(SiI3)CHCHCHCH] → cyclo[CHCHCHCHCI(CH3)] + SiI2", "how": "an elimination", "products_less_the_molecule": {"enthalpy_at_298_K_kJ_per_mol": {"ωB97M-V": 271.3, "PBE0-D3(BJ)": 284.2, "r²SCAN-D4": 275.5, "ωB97M(2)": 276.5, "CCSD(T)": 270.2}, "agreement": "They agree on its sign, and span 14 kJ/mol, or 5% of ωB97M-V's.", "the_same_in_plane_waves": {"rev-vdW-DF2": 238.7, "r²SCAN+rVV10": 278.6, "optB88-vdW": 238.8, "RPBE": 199.6}, "spin–orbit_shift_within_those_kJ_per_mol (self-consistent two-component PBE0's)": -1.8, "PBE0-D3(BJ)_entropy_at_298_K_and_1_bar_J_per_mol_K": 190}, "saddle": "In 48 tries the learned potential found no saddle that joins these, which doesn't show that there is none. It has no rate."}], "these_channels_together": {"conditions": "10 Pa of the vapour in 100 Pa of N2. In ωB97M-V at 300 °C the fastest is cyclo[C(CH3)(SiI3)CHCHCHCH] → MeCp + SiI3, which has only a ceiling. It's for single molecules, with no oligomer counted.", "fastest_of_them_at_300_°C": "the same in every method", "log10_of_the_ceiling_on_the_forward_rate_per_s": {"100 °C": {"ωB97M-V": -16.8, "PBE0-D3(BJ)": -14.0, "r²SCAN-D4": -10.8, "ωB97M(2)": -18.3, "CCSD(T)": -18.1}, "200 °C": {"ωB97M-V": -8.8, "PBE0-D3(BJ)": -6.6, "r²SCAN-D4": -4.1, "ωB97M(2)": -10.0, "CCSD(T)": -9.8}, "300 °C": {"ωB97M-V": -3.7, "PBE0-D3(BJ)": -1.9, "r²SCAN-D4": 0.2, "ωB97M(2)": -4.7, "CCSD(T)": -4.5}, "400 °C": {"ωB97M-V": -0.1, "PBE0-D3(BJ)": 1.5, "r²SCAN-D4": 3.1, "ωB97M(2)": -0.9, "CCSD(T)": -0.8}}, "spread_across_methods_in_powers_of_ten": {"100 °C": 7.5, "200 °C": 5.9, "300 °C": 4.9, "400 °C": 4.0}, "°C_at_which_the_ceiling_on_the_forward_rate_reaches_0.01_per_s": {"ωB97M-V": 340, "PBE0-D3(BJ)": 295, "r²SCAN-D4": 245, "ωB97M(2)": 365, "CCSD(T)": 365}, "°C_at_which_cyclo[C(CH3)(SiI3)CHCHCHCH] → MeCp + SiI3_alone_would_split_1%_of_10_Pa_of_its_reactant_at_equilibrium": {"ωB97M-V": 460, "PBE0-D3(BJ)": 405, "r²SCAN-D4": 340, "ωB97M(2)": 485, "CCSD(T)": 480}}, "species": [{"species": "cyclo[C(CH3)(SiI3)CHCHCHCH]", "spin_in_ωB97M-V": "singlet", "in_PBE0-D3(BJ)": {"bond_lengths_Å": {"C–H": [1.08, 1.09], "C–C": [1.35, 1.45, 1.49, 1.52], "Si–C": [1.92], "Si–I": [2.43, 2.45]}, "dipole_moment_D": 1.97, "highest_filled_level_eV": -6.78, "orbital_gap_eV": 4.77, "zero_point_energy_kJ_per_mol": 302.5, "entropy_at_298_K_J_per_mol_K": 485, "atoms_Å": "C 0.000 0.000 0.000; H -0.573 0.304 -0.878; H 0.090 0.858 0.667; H -0.552 -0.784 0.519; C 1.369 -0.494 -0.455; Si 2.412 -1.040 1.058; I 4.629 -1.855 0.491; I 1.216 -2.810 2.260; I 2.648 0.859 2.591; C 2.242 0.485 -1.153; H 2.439 1.480 -0.782; C 2.740 -0.087 -2.269; H 3.432 0.371 -2.962; C 2.214 -1.431 -2.390; H 2.457 -2.120 -3.186; C 1.394 -1.682 -1.349; H 0.847 -2.591 -1.149"}}, {"species": "MeCp", "spin_in_ωB97M-V": "doublet", "in_PBE0-D3(BJ)": {"bond_lengths_Å": {"C–H": [1.08, 1.09], "C–C": [1.35, 1.38, 1.41, 1.45, 1.46, 1.48]}, "atoms_Å": "C 0.000 0.000 0.000; H 0.446 0.921 -0.373; H -1.075 0.029 -0.204; H 0.399 -0.838 -0.580; C 0.255 -0.192 1.443; C 0.974 0.672 2.300; H 1.438 1.600 2.006; C 0.967 0.113 3.557; H 1.430 0.522 4.445; C 0.223 -1.146 3.503; H 0.053 -1.803 4.343; C -0.203 -1.323 2.229; H -0.781 -2.150 1.843"}}, {"species": "SiI3", "spin_in_ωB97M-V": "doublet", "in_PBE0-D3(BJ)": {"bond_lengths_Å": {"Si–I": [2.44]}, "atoms_Å": "I 0.000 0.000 0.000; Si -1.176 -0.958 -1.918; I -1.330 -3.389 -1.709; I -3.401 0.029 -2.149"}}, {"species": "cyclo[C(CH3)(SiI2)CHCHCHCH]", "spin_in_ωB97M-V": "doublet", "in_PBE0-D3(BJ)": {"bond_lengths_Å": {"C–H": [1.08, 1.09], "C–C": [1.36, 1.44, 1.48, 1.51], "Si–C": [1.94], "Si–I": [2.47]}, "atoms_Å": "C 0.000 0.000 0.000; H -0.398 -0.297 0.971; H -0.666 -0.384 -0.776; H 0.978 -0.466 -0.126; C 0.093 1.507 -0.115; Si 1.255 2.316 1.216; I 3.539 1.400 1.015; I 0.444 1.777 3.485; C -1.103 2.347 0.133; H -1.806 2.166 0.934; C -1.119 3.368 -0.760; H -1.841 4.172 -0.788; C 0.002 3.231 -1.653; H 0.246 3.917 -2.452; C 0.710 2.125 -1.313; H 1.605 1.749 -1.787"}}, {"species": "I", "spin_in_ωB97M-V": "doublet"}, {"species": "cyclo[C(CH2)CHCHCHCH]", "spin_in_ωB97M-V": "singlet", "in_PBE0-D3(BJ)": {"bond_lengths_Å": {"C–H": [1.08], "C–C": [1.34, 1.35, 1.47]}, "atoms_Å": "C 0.000 0.000 0.000; H 0.631 -0.708 0.524; H 0.177 0.136 -1.060; C -0.958 0.679 0.636; C -1.875 1.660 0.051; H -1.878 1.952 -0.988; C -2.681 2.106 1.033; H -3.470 2.838 0.933; C -2.323 1.437 2.288; H -2.811 1.609 3.237; C -1.302 0.590 2.058; H -0.804 -0.052 2.769"}}, {"species": "SiHI3", "spin_in_ωB97M-V": "singlet", "in_PBE0-D3(BJ)": {"bond_lengths_Å": {"Si–I": [2.43], "Si–H": [1.48]}, "atoms_Å": "I 0.000 0.000 0.000; Si 0.171 -0.754 -2.301; H -1.194 -0.923 -2.834; I 1.308 -2.896 -2.416; I 1.318 0.900 -3.658"}}, {"species": "cyclo[CHCHCHCHCI(CH3)]", "spin_in_ωB97M-V": "singlet", "in_PBE0-D3(BJ)": {"bond_lengths_Å": {"C–H": [1.08, 1.09], "C–C": [1.34, 1.46, 1.49, 1.51], "C–I": [2.19]}, "atoms_Å": "C 0.000 0.000 0.000; H -0.313 0.429 -0.956; H -0.715 -0.770 0.288; H 0.977 -0.464 -0.130; C 0.053 1.111 1.029; I 0.690 0.252 2.945; C -1.242 1.812 1.279; H -2.151 1.292 1.542; C -1.068 3.127 1.096; H -1.828 3.890 1.194; C 0.330 3.385 0.746; H 0.745 4.364 0.551; C 0.999 2.224 0.718; H 2.043 2.064 0.492"}}, {"species": "SiI2", "spin_in_ωB97M-V": "singlet", "in_PBE0-D3(BJ)": {"bond_lengths_Å": {"Si–I": [2.48]}, "atoms_Å": "I 0.000 0.000 0.000; Si 0.788 -1.321 -1.940; I 0.036 -3.612 -1.382"}}], "relaxed_again_in_plane_waves": {"method": "From the same search, relaxed in rev-vdW-DF2 with the spin held, and with vibrations by finite differences. Its entropy is harmonic, at 1 bar, with softer modes raised to 50 cm⁻¹.", "species": [{"species": "cyclo[C(CH3)(SiI3)CHCHCHCH]", "in_rev-vdW-DF2": {"spin": "singlet", "entropy_at_298_K_J_per_mol_K": 508, "wavenumbers_cm⁻¹_(imaginary_as_negative)": "46 64 65 83 94 101 116 184 193 236 240 307 389 404 441 570 570 718 724 775 802 852 915 921 947 1001 1041 1056 1072 1163 1180 1275 1351 1375 1441 1443 1460 1555 2946 3014 3027 3109 3119 3134 3139"}}]}, "run_times": ["search over shapes, conformers and spins, with the learned potential OrbMol-v2, 8 runs (3 to 17 atoms): 8 to 60 s each on 4 vCPUs (AMD EPYC, Intel Xeon).", "rev-vdW-DF2 relaxations and vibrations in plane waves, in the DFT code (17 atoms): 765 s on 16 vCPUs (AMD EPYC).", "single points in four functionals in plane waves, in the DFT code, 3 runs (17 atoms): 71 to 142 s each on 16 vCPUs (AMD EPYC).", "PBE0-D3(BJ) relaxations and vibrations, in the DFT code (17 atoms): 256 s on 16 vCPUs (AMD EPYC).", "single points in four functionals, with PBE0's charges and bond orders, in the DFT code, 2 runs (17 atoms): 109 to 151 s each on 16 vCPUs (AMD EPYC).", "survey of the ways to fall apart, with the learned potential OrbMol-v2 (17 atoms): 68 s on 4 vCPUs (AMD EPYC).", "PBE0 single points without and with spin–orbit coupling, in the DFT code, 3 runs (16 to 17 atoms): 30 to 100 s each on 8 vCPUs (AMD EPYC).", "CCSD(T) in a triple-zeta basis, and MP2 in a quadruple-zeta one, in the DFT code, 3 runs (16 to 17 atoms): 30 to 74 s each on one H200.", "PBE0-D3(BJ) relaxations and vibrations, in the DFT code, 6 runs (1 to 13 atoms): 8 to 694 s each on 4 vCPUs (AMD EPYC).", "single points in four functionals, with PBE0's charges and bond orders, in the DFT code, 6 runs (1 to 13 atoms): 8 to 102 s each on 4 vCPUs (AMD EPYC).", "PBE0 single points without and with spin–orbit coupling, in the DFT code, 7 runs (1 to 14 atoms): 5 to 49 s each on 4 vCPUs (AMD EPYC).", "CCSD(T) in a triple-zeta basis, and MP2 in a quadruple-zeta one, in the DFT code, 5 runs (4 to 14 atoms): 19 to 173 s each on 16 vCPUs (AMD EPYC).", "single points in four functionals in plane waves, in the DFT code, 8 runs (1 to 16 atoms): 68 to 297 s each on 8 vCPUs (AMD EPYC).", "PBE0-D3(BJ) relaxations and vibrations, in the DFT code, 2 runs (14 to 16 atoms): 142 to 1,347 s each on 8 vCPUs (AMD EPYC).", "single points in four functionals, with PBE0's charges and bond orders, in the DFT code, 2 runs (14 to 16 atoms): 94 to 156 s each on 8 vCPUs (AMD EPYC).", "CCSD(T) in a triple-zeta basis, and MP2 in a quadruple-zeta one, in the DFT code (1 atoms): 5 s on 4 vCPUs (AMD EPYC).", "search for a saddle point, with the learned potential OrbMol-v2, 2 runs (17 atoms): 289 to 474 s each on 4 vCPUs (AMD EPYC).", "PBE0-D3(BJ) saddle search and vibrations, in the DFT code (17 atoms): 963 s on 16 vCPUs (AMD EPYC).", "CCSD(T) in a triple-zeta basis, and MP2 in a quadruple-zeta one, in the DFT code (3 atoms): 9 s on 8 vCPUs (AMD EPYC)."]}